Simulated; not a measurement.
{"formula": "Ba2SiO4", "space_group": "Pnma", "property": "relaxed structure and ground state", "method": {"name": "AM05", "program": "VASP 6.6.1", "in_general": "The crystal is relaxed with density functional theory in VASP, a plane-wave PAW code, using AM05, a GGA functional, with spin. DFT starts from a learned potential's guess (PET-MAD or PET-OMat) where that lies near the starting structure, and from the starting structure too where the guess goes far. A few collinear magnetic orders are tried wherever a moment survives, and the relaxation keeps the starting symmetry unless such an order lowers it. All this is at 0 K, for perfectly ordered crystals, without zero-point energy, spin–orbit coupling, a Hubbard U or long-range dispersion forces. VASP gives the energies, forces and stresses, and our own optimiser moves the atoms and the cell, with the stress corrected for the finite cutoff."}, "values": {"volume_Å3_per_atom": 15.87, "density_g_per_cm3": 5.48, "band_gap_eV": 4.92, "least_direct_gap_eV": 4.92, "magnetic_order": "none"}, "structure": {"cell": {"a": 7.478, "b": 5.784, "c": 10.273}, "sites": [["Ba", "4c", 0.0071, 0.25, 0.1945], ["Ba", "4c", 0.3397, 0.25, 0.9195], ["Si", "4c", 0.2735, 0.25, 0.5789], ["O", "4c", 0.1934, 0.25, 0.4282], ["O", "4c", 0.4925, 0.25, 0.582], ["O", "8d", 0.1936, 0.0165, 0.6492]], "relaxed_in": "AM05", "starting_structure": "a calculated one from the Materials Project", "before_relaxation": {"space_group": "Pnma", "cell": {"a": 7.559, "b": 5.828, "c": 10.284}, "sites": [["Ba", "4c", 0.0081, 0.25, 0.1937], ["Ba", "4c", 0.3398, 0.25, 0.9149], ["Si", "4c", 0.2717, 0.25, 0.5801], ["O", "4c", 0.1927, 0.25, 0.4303], ["O", "4c", 0.4873, 0.25, 0.5839], ["O", "8d", 0.1935, 0.0198, 0.6509]]}}, "notes_on_the_results": {"notes": ["Relaxed Ba₂SiO₄: space group Pnma, 28 atoms in the primitive cell, 15.87 Å³ per atom, 5.48 g/cm³", "Neighbours: Ba1 has 9 O at 2.66 to 3.11 Å. Ba2 has 10 O at 2.60 to 3.27 Å and 1 Si at 3.24 Å [1 more O at 3.65 Å]. Si has 4 O (3 at 1.64 and 1 at 1.66 Å) [SiO₄ tetrahedron, angles 106 to 112°]. O1 has 1 Si at 1.66 Å and 5 Ba at 2.66 to 3.07 Å. O2 has 1 Si at 1.64 Å and 4 Ba (1 at 2.60, 1 at 2.84 and 2 at 3.11 Å). O3 has 1 Si at 1.64 Å and 5 Ba at 2.68 to 3.27 Å. The shortest Ba–Ba distance is 3.76 Å.", "Elemental O couldn't be calculated in AM05, so there is no formation energy.", "Magnetism: no moments survive from a start with parallel spins.", "Band gap (AM05): 4.92 eV, direct, at Γ."]}, "run_times": {"this_calculation": ["VASP, AM05 single point, 2 runs (28 atoms): 2.4 min (48 k-points) and 5.5 min (12 k-points, spin-polarised, light settings) on 32 vCPUs (AMD EPYC).", "The learned potential PET-OMat, finite-difference Hessian to precondition DFT's relaxation (28 atoms): 13 s on 4 vCPUs (Intel Xeon).", "VASP, AM05 relaxation (28 atoms, 12 k-points, 4 steps): 22 min on 32 vCPUs (AMD EPYC).", "VASP, AM05 single point with band energies (28 atoms, 24 k-points, bands at 81 k-points): 2.8 min on 32 vCPUs (AMD EPYC).", "Together these used 17 vCPU-hours."]}}